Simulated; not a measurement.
{"formula": "Ba3BiRuIrO9", "space_group": "Cc", "property": "band gap", "method": {"name": "HSE06, without phonons or spin–orbit coupling", "program": "dft", "known_error": "In our one test on a magnet of a 4d or 5d metal HSE06's gap was about 2 eV wider than the measured one, and in 44 magnetic insulators of 3d metals it missed by 0.7 eV on average."}, "notes": ["Whether the gap is direct is judged in the zone of the magnetic cell, which is twice as large as the crystal's primitive cell and folds its bands.", "Spin–orbit coupling, which is left out, may change this gap.", "The remaining notes are on the crystal's structure and ground state.", "The magnetic orders were compared without spin–orbit coupling, which is strong on Ru, and can change which is lowest.", "r²SCAN can choose the wrong magnetic order, or give one to a crystal that really has none."], "caution": "Some of these results are doubtful; see the notes after them.", "structure": {"cell": {"a": 5.957, "b": 10.276, "c": 14.764, "beta": 91.84}, "sites": [["Ba", "4a", 0, 0.0054, 0], ["Ba", "4a", 0.0025, 0.3323, 0.3447], ["Ba", "4a", 0.4892, 0.1651, 0.1525], ["Bi", "4a", 0.4943, 0.4992, 0.2481], ["Ru", "4a", 0.0117, 0.3349, 0.9165], ["Ir", "4a", 0.4823, 0.1657, 0.5851], ["O", "4a", 0.0329, 0.1764, 0.8482], ["O", "4a", 0.1915, 0.4062, 0.1798], ["O", "4a", 0.2254, 0.0921, 0.6513], ["O", "4a", 0.2325, 0.2607, 0.0105], ["O", "4a", 0.2635, 0.2401, 0.4894], ["O", "4a", 0.2613, 0.4087, 0.8544], ["O", "4a", 0.3032, 0.0908, 0.3295], ["O", "4a", 0.4608, 0.3273, 0.6594], ["O", "4a", 0.4993, 0.0081, 0.4999]], "relaxed_in": "r²SCAN", "starting_structure": "a calculated one from the Materials Project"}, "values": {"band_gap_eV": 1.51, "gap_type": "direct", "least_direct_gap_eV": 1.51, "band_gap_with_spin_orbit_eV": null}, "ground_state": {"method": "r²SCAN", "program": "dft", "energy_above_hull_meV_per_atom": 11, "band_gap_eV": 0.39, "band_gap_with_spin_orbit_eV": 0.36, "magnetic_order": "antiferromagnetic"}, "notes_on_the_results": {"notes": ["HSE06 can hold up moments and open a false gap in a compound of a 4d or 5d metal that is really a metal, as many ruthenates and molybdates are.", "HSE06 with spin–orbit coupling isn't set up here for magnets. The change that the coupling makes in r²SCAN would leave a gap of 1.48 eV, but what it does to this partly filled shell there needn't hold in HSE06.", "The remaining notes are on the crystal's structure and ground state.", "The ground state's band edges weren't searched for again with spin–orbit coupling, so its gap with that may be too wide."]}, "run_times": {"this_property": ["HSE06 single point with band energies (60 atoms, 6 k-points, bands at 8 k-points, spin-polarised): 5.5 min on 32 vCPUs (AMD EPYC)."]}}